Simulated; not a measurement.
{"formula": "La2Rh6B", "space_group": "Fm-3m", "property": "surface energy and work function", "of": {"face": "(1 0 0)", "terminations": ["La2Rh2, with Rh4B at 2.09 Å beneath it as cut", "Rh4B, with La2Rh2 at 2.09 Å beneath it as cut"]}, "method": {"name": "r²SCAN on a slab", "program": "dft", "known_error": "In our r²SCAN tests, work functions were 0.2 eV too low on average and up to 0.7 (37 faces of 16 crystals), and five elements' mean surface energies within 21% of measurement; compounds' are untested."}, "notes": ["The surface stress is rough: in our test on one face of a metal, it went from 0.8 to 1.9 N/m with the mesh and the thickness.", "The slab's two sides differ, so its energy and stress are their means, and any pair of numbers is in the order of the terminations.", "The slab is bare and stoichiometric. A learned potential (PET-OMat) chose its cut and starting positions, from which r²SCAN relaxed it, with its middle held. A reconstruction may have been missed, and no other thickness was tried."], "structure": {"cell": {"a": 8.351}, "sites": [["La", "8c", 0.25, 0.25, 0.25], ["Rh", "24e", 0.2559, 0, 0], ["B", "4a", 0, 0, 0]], "relaxed_in": "r²SCAN", "starting_structure": "a calculated one from the Alexandria database", "slab": {"atoms": 27, "thickness_A": 12.5, "surface_cell": {"a": 5.91, "b": 5.91, "gamma": 90.0}}}, "values": {"mean_surface_energy_J_per_m2": 1.86, "work_function_eV": [2.98, 5.09], "mean_tensile_surface_stress_averaged_over_directions_N_per_m": 2.0, "outer_atoms_move_out_from_slab_middle_A": [{"Rh": {"least": -0.31, "greatest": -0.12}, "La": 0.11}, {"Rh": -0.06, "B": -0.13}]}, "ground_state": {"method": "r²SCAN", "program": "dft", "energy_above_hull_meV_per_atom": 34, "magnetic_order": "none"}, "notes_on_the_results": {"notes": ["The cut breaks 22.9 La–Rh (2.95 Å), 22.9 Rh–Rh (2.88 to 3.02 Å) and 2.9 Rh–B (2.14 Å) bonds per nm², for the two new faces together.", "Another cut of this face gives 1.89 J/m²."]}, "run_times": {"this_property": ["The learned potential PET-OMat, first guess at the structure, which DFT may not use (9 atoms): 10 s on 4 vCPUs (AMD EPYC).", "The learned potential PET-OMat, screening and relaxations of candidate slabs, 3 runs (at most 112 atoms): from 21 s (1 face) to 92 s (7 faces) on 16 vCPUs, summing to 2.3 min.", "r²SCAN relaxation in a fixed cell (27 atoms, 49 k-points, cell with vacuum, 4 steps): 51 s on 4 vCPUs (Intel Xeon 6975P-C).", "r²SCAN relaxation in a fixed cell, 5 runs (cell with vacuum): from 33 s (27 atoms, 49 k-points, 5 steps) to 83 s (36 atoms, 35 k-points, 5 steps) on 16 vCPUs (Intel Xeon), summing to 4.3 min.", "r²SCAN single point, 4 runs: from 39 s (27 atoms, 100 k-points, cell with vacuum) to 3.0 min (9 atoms, 1,540 k-points) on 4 vCPUs, summing to 6.0 min.", "r²SCAN single point, 5 runs (cell with vacuum): from 54 s (36 atoms, 70 k-points) to 99 s (27 atoms, 100 k-points) on 16 vCPUs (Intel Xeon), summing to 6.3 min.", "Together these used 3.9 vCPU-hours.", "These runs were for 6 cuts of its faces together."]}}